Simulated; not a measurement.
{"formula": "Y2NiZnC", "space_group": "P4/mmm", "property": "electric field gradients and quadrupole couplings", "method": {"name": "r²SCAN", "program": "our DFT code", "known_error": "In our tests on 74 crystals, 83 quadrupole couplings of various elements lay typically 10% from the measured ones, and within 25% four times in five, though small ones can be far off."}, "notes": ["The gradients are for atoms at rest. Vzz is the tensor's principal value of largest size. A coupling is the size of eQVzz/h, for the isotope's tabulated quadrupole moment Q (Stone, IAEA, INDC(NDS)-0833, 2021).", "The gradient at Ni is less sure than the known error says. In our repeats of gradients over 0.3 × 10²¹ V/m² that passed our other checks, our DFT code's and VASP's sizes differed by over a quarter at 17 of 48 sites of Ni and 12 of 44 of Ir, against 4% of all others."], "caution": "Some of these results are doubtful; see the notes after them.", "structure": {"cell": {"a": 4.979, "c": 3.652}, "sites": [["Y", "2e", 0, 0.5, 0.5], ["Ni", "1a", 0, 0, 0], ["Zn", "1c", 0.5, 0.5, 0], ["C", "1b", 0, 0, 0.5]], "relaxed_in": "r²SCAN", "starting_structure": "a calculated one from the Alexandria database"}, "values": {"sites": {"Y": {"Vzz_1e21_V_per_m2": -15.5, "asymmetry": 0.25}, "Ni": {"Vzz_1e21_V_per_m2": -5.19, "asymmetry": 0.0, "isotope": "61Ni", "quadrupole_coupling_size_MHz": 20.3, "highest_NQR_line_MHz": 10.2}, "Zn": {"Vzz_1e21_V_per_m2": -2.5, "asymmetry": 0.0, "Vzz_axis": "along c", "isotope": "67Zn", "quadrupole_coupling_size_MHz": 7.37, "highest_NQR_line_MHz": 2.21}, "C": {"Vzz_1e21_V_per_m2": -1.96, "asymmetry": 0.0}}}, "ground_state": {"method": "r²SCAN", "program": "our DFT code", "energy_above_hull_meV_per_atom": 76, "magnetic_order": "none"}, "notes_on_the_results": {"notes": ["At Y, Ni and C, a coarser mesh of k-points may change the gradient by up to a quarter, or by 0.04 × 10²¹ V/m² where it is small."]}, "run_times": {"this_property": ["Our DFT code, r²SCAN single point with electric field gradients, 2 runs (5 atoms): 18 s (1,944 k-points) and 34 s (4,312 k-points) on 4 vCPUs (AMD EPYC)."]}}